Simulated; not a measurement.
{"step": "cyclo[CH(SiCl2)CHCHCHCH]* → (Cp)* + SiCl2*", "abbreviations": {"Cp": "cyclopentadienyl, C5H5"}, "face": "Mo₅Si₃(110)", "about": "Part of a network of reactions for the thermal atomic layer deposition of Mo5Si3 on itself. The slab was cut from the crystal at rev-vdW-DF2's lattice (a = 9.661, c = 4.905 Å), and is 6.8 Å thick, with its lowest 39% of atoms held and Si outermost. In rev-vdW-DF2 it had the lowest surface energy of 18 endings of 3 low-index faces that aren't polar, each in its smallest cell, at chemical potentials midway between those of the film's equilibria with its two neighbouring solids. In rev-vdW-DF2's tests of this slab with Cl, CO and an adatom, a finer k-mesh than the energies' moved an energy of adsorption by up to 0.01 eV (0.7%), a wider cell (where the site was the same) by 0.010 eV (0.5%), and more held layers by 0.11 eV (5.8%), where the percentages are of those energies' mean size.", "method": "Plane-wave PAW DFT in our DFT code. rev-vdW-DF2 made the structures and vibrations, from starts that learned potentials proposed, and r²SCAN+rVV10, optB88-vdW and RPBE are single points on those structures. optB88-vdW is close kin to rev-vdW-DF2, so their agreement shows little, and RPBE has no dispersion, so it binds large fragments too weakly. A star marks what is adsorbed. Each fragment is alone in its cell on a clean face, where a film that grows is crowded and rough. Energies are electronic, with no zero-point energy unless they say so. The slab is Mo30Si24, with its lowest 21 atoms held, in a cell of 1.01 nm² by 25 Å, with a dipole correction. Its k-mesh is 2×2 shifted for structures and 3×3 for energies, which are extrapolated from a Gaussian smearing of 0.2 eV. Each energy had a search for lower electronic states. rev-vdW-DF2's also tested for a magnet, and the other methods have spin only where it found one. Wavenumbers are with the slab held still, so by the reduced mass the stretch of a bond to one of its atoms is too low, by up to about half where that atom is much the lighter. Reactants and products are each at their lowest found, and apart, from runs that aren't among those timed here. Atoms count as bonded within 1.22 times the sum of their covalent radii plus 0.1 Å, and hollows of different stacking aren't told apart.", "search": "The learned potential PET-MAD began 18 scans and 40 guesses with the bonds half made, and refined the lowest, which it also tried at 24 other places. Another learned potential climbed from 32 copies of the lowest tops. DFT tried 4 of the lowest paths, and a lower one may exist. Moves between sites and conformers are taken to be faster than the step. One calculator jumped between all these structures, which is the likely cause of any warning on its trajectory's energy.", "known_errors": ["Against 15 barriers of small molecules on Ru, Rh, Ir and NiAl, derived from measurements (three are those of functionals that match molecular beams, one of them RPBE), the mean absolute error was 0.41 eV (46% of the mean size) in rev-vdW-DF2, 0.50 (55%) in r²SCAN+rVV10, 0.35 (39%) in optB88-vdW and 0.16 (18%) in RPBE. On average rev-vdW-DF2 put the 7 from the gas 0.56 eV (77%) too low, the 5 splittings on the surface 0.29 eV (31%) too low and the 3 recombinations 0.28 eV (22%) too high. In rev-vdW-DF2, 29 differences between them of over 0.2 eV (0.87 on average) were 58% off, and 86% had the right sign. So rev-vdW-DF2 missed our pass mark (0.2 eV and 25%, with differences under 50% off and 85% right in sign). RPBE met it. Trends between faces are barely tested. No measured case had a halogen, a precursor or a large ligand, or was on Mo or a silicide.", "A random 162 steps were searched again on PET-MAD alone, about three times as hard and from another seed. In rev-vdW-DF2 its top was over 0.1 eV lower (about 14% of a typical barrier) in 24, and that much higher in 11. Only 10 of the lower ones were converged saddles that lead to the products, and those were at most 0.5 eV lower.", "As a test of the program alone, VASP made r²SCAN+rVV10 single points on the same structures for 1099 steps of smaller fragments without spin. Its barriers differed from our DFT code's by a mean 0.004 eV (0.6% of their mean size), and by at most 0.03."], "outcome": "The top is a saddle that was converged on DFT's forces, with a negative curvature along its mode. DFT relaxations from its two sides gave the structures before and after it. Those could stop at 0.05 eV/Å, so either may be a shelf and no true minimum.", "top_above_the_reactants_eV": {"rev-vdW-DF2": 0.92, "r²SCAN+rVV10": 1.0, "optB88-vdW": 0.92, "RPBE": 0.83, "range": "0.17 eV, 19% of their mean size (0.08 eV without RPBE)"}, "reaction_energy_eV": {"rev-vdW-DF2": 0.33, "r²SCAN+rVV10": 0.37, "optB88-vdW": 0.34, "RPBE": 0.21, "range": "0.16 eV, 51% of their mean size (0.04 eV without RPBE)", "signs": "agree"}, "rates": {"about": "By transition-state theory, at kT/h over the highest in free energy of the top and the two sides, with no tunnelling, diffusion or count of equivalent paths. Where two fragments meet, a constant is per site, and is to be multiplied by both coverages. The adsorbate's atoms vibrate harmonically on a rigid slab, with imaginary modes and those under 50 cm⁻¹ raised to that, which understates the entropy of what is loosely bound.", "°C": [200, 300, 400], "forward": {"rev-vdW-DF2_zero_point_change_to_the_top_eV": -0.03, "rev-vdW-DF2_prefactor_over_the_top_at_300_°C_per_s": "2.1e+13", "log10_rate_constant_per_s": {"rev-vdW-DF2": [3.8, 5.5, 6.7], "r²SCAN+rVV10": [2.9, 4.8, 6.1], "optB88-vdW": [3.8, 5.5, 6.7], "RPBE": [4.7, 6.3, 7.4], "range": [1.8, 1.5, 1.3], "range_without_RPBE": [0.9, 0.7, 0.6]}}, "backward": {"rev-vdW-DF2_zero_point_change_to_the_top_eV": 0.01, "rev-vdW-DF2_prefactor_over_the_top_at_300_°C_per_s": "3.5e+12", "log10_rate_constant_per_s": {"rev-vdW-DF2": [6.1, 7.3, 8.1], "r²SCAN+rVV10": [5.7, 6.9, 7.8], "optB88-vdW": [6.2, 7.4, 8.1], "RPBE": [5.8, 7.0, 7.8], "range": [0.5, 0.5, 0.3], "range_without_RPBE": [0.5, 0.5, 0.3]}}}, "in_rev-vdW-DF2": {"apart": {"cyclo[CH(SiCl2)CHCHCHCH]*": "Si to 1 Mo; Cl to 1 Mo; C to 1 Si (×2)", "(Cp)*": "C to 1 Si (×2); C to 1 Mo", "SiCl2*": "Si to 2 Mo"}, "along_the_path": {"before": {"eV_against_the_top_on_the_structures_mesh": -0.55, "parting_Si2–C4_Å": 1.95, "bonded": "Si to 1 Mo; C to 1 Si (×2)"}, "top": {"eV_against_the_top_on_the_structures_mesh": 0.0, "parting_Si2–C4_Å": 2.58, "bonded": "Si to 2 Mo; C to 1 Si (×2)"}, "after": {"eV_against_the_top_on_the_structures_mesh": -0.43, "parting_Si2–C4_Å": 3.81, "bonded": "Si to 2 Mo; C to 1 Si (×2)"}}, "at_the_top": {"bonds_to_the_slab_Å": {"Si2–Mo(s)": [2.6, 2.62], "C10–Si(s)": [2.03], "C12–Si(s)": [1.92]}, "own_bonds_Å": {"Cl1–Si2": 2.13, "Si2–Cl3": 2.12, "C4–C6": 1.42, "C6–C8": 1.38, "C8–C10": 1.46, "C4–C12": 1.5, "C10–C12": 1.54}, "bader_charge_e": -1.25, "bader_charges_e": {"Cl1": -0.74, "Si2": 1.16, "Cl3": -0.75, "C4": -0.13, "C6": -0.01, "C8": -0.02, "C10": -0.47, "C12": -0.6}, "work_function_eV": {"clean": 4.92, "with_it": 4.51}, "d_band_centre_of_the_bonded_atoms_when_clean_eV": -0.32, "largest_move_of_a_slab_atom_Å": 0.1, "wavenumbers_cm-1": "185i 27 56 84 111 115 143 159 175 215 249 262 351 439 447 550 638 755 779 789 863 885 920 934 986 1007 1041 1052 1085 1154 1224 1288 1371 1447 2899 2995 3107 3111 3141", "structure_Å": "Cl1 0.00 0.00 2.56; Si2 0.42 -1.66 1.30; Cl3 2.01 -2.61 2.33; C4 -1.54 -2.76 2.58; H5 -1.83 -1.74 2.81; C6 -0.69 -3.55 3.40; H7 -0.02 -3.15 4.16; C8 -0.77 -4.87 3.03; H9 -0.18 -5.69 3.45; C10 -1.73 -5.03 1.94; H11 -2.34 -5.95 1.95; C12 -2.48 -3.69 1.88; H13 -3.42 -3.75 2.47; Mo(s) 1.35 -0.70 -0.93; Mo(s) -0.49 -2.67 -0.94; Si(s) -0.98 -5.08 0.06; Si(s) -2.86 -3.34 0.04"}}, "run_times": ["a search for a fragment's poses with the learned potential PET-MAD (67 atoms): 590 s on 16 vCPUs (AMD EPYC).", "a search for a step's saddles with the learned potential PET-MAD (67 atoms): 1,154 s on 16 vCPUs (Intel Xeon).", "rev-vdW-DF2 search for a saddle and its ends in our DFT code, with the learned potential PET-MAD choosing the steps, 2 runs (67 atoms): 659 to 760 s each on 16 vCPUs (AMD EPYC, Intel Xeon).", "rev-vdW-DF2 relaxation of a slab in our DFT code (54 atoms): 20 s on 16 vCPUs (AMD EPYC).", "rev-vdW-DF2 single point on a slab in our DFT code, with a search for lower electronic states, 3 runs (54 to 67 atoms): 17 to 150 s each on 16 vCPUs (AMD EPYC, Intel Xeon).", "r²SCAN+rVV10 single point on a slab in our DFT code, with a search for lower electronic states, 2 runs (54 to 67 atoms): 51 to 147 s each on 16 vCPUs (AMD EPYC).", "optB88-vdW single point on a slab in our DFT code, with a search for lower electronic states, 2 runs (54 to 67 atoms): 41 to 55 s each on 16 vCPUs (Intel Xeon).", "RPBE single point on a slab in our DFT code, with a search for lower electronic states, 2 runs (54 to 67 atoms): 37 to 41 s each on 16 vCPUs (AMD EPYC, Intel Xeon).", "searches for saddles and their ends with a learned potential, and not DFT (67 atoms): 24 s on one shared H100.", "rev-vdW-DF2 force constants of an adsorbate by finite differences in our DFT code, 3 runs (67 atoms): 238 to 504 s each on 16 vCPUs (AMD EPYC, Intel Xeon)."]}